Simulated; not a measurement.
{"material": "amorphous Si₅₄Y₄₀B₆ oxide", "nominal_atomic_percent": {"B": 2.17, "O": 63.9, "Si": 19.49, "Y": 14.44}, "how_its_cells_were_made": "The learned potential PET-MAD-S 1.6 cooled 6 melts of about 97 atoms (starting temperature 3800 to 4500 K) at 110 to 120 K/ps, with its pressure corrected to DFT's, to 45% of their starting temperature, and then to 300 K in a few ps. VASP, in r²SCAN+rVV10 without spin, then relaxed each glass's atoms and volume at 0 K. Springs kept the hot anions from pairing. So fast a quench leaves more disorder than a real glass has, and the composition may really crystallise or unmix.", "cell": "Number 2 of 6. One cell's values scatter about the glass's.", "atoms_in_the_cell": {"B": 2, "O": 62, "Si": 19, "Y": 14}, "structure": {"method": "A learned potential's quench, last relaxed in r²SCAN+rVV10 by our DFT code.", "cubic_cell_side_angstrom": 10.798, "positions_angstrom": {"B": [[4.1, 8.5, 7.12], [4.27, 3.2, 3.05]], "O": [[8.31, 0.38, 10.31], [1.0, 7.08, 4.17], [3.13, 5.58, 8.95], [2.25, 8.8, 10.06], [4.72, 7.28, 7.04], [2.33, 9.12, 2.95], [8.88, 7.13, 3.4], [4.78, 5.31, 0.14], [9.66, 4.81, 10.12], [7.17, 2.4, 7.17], [7.42, 4.82, 8.1], [2.09, 0.86, 1.58], [5.58, 3.48, 2.77], [7.78, 2.82, 9.79], [5.52, 0.35, 4.88], [3.87, 0.49, 9.99], [3.3, 3.47, 2.05], [7.27, 2.25, 4.42], [0.76, 4.6, 8.25], [3.19, 8.78, 6.12], [9.64, 1.22, 8.06], [5.23, 9.66, 2.41], [5.4, 3.57, 8.84], [6.15, 6.95, 2.01], [7.61, 6.68, 6.37], [7.05, 8.78, 5.1], [4.28, 9.41, 8.14], [9.66, 4.6, 1.86], [9.93, 9.58, 9.27], [7.41, 8.83, 7.95], [0.56, 6.84, 9.71], [7.33, 5.01, 0.66], [8.96, 7.01, 0.7], [5.94, 4.46, 5.18], [4.43, 1.24, 7.54], [8.49, 2.16, 1.49], [7.83, 4.79, 3.55], [0.16, 0.91, 10.41], [0.34, 2.55, 1.62], [2.42, 0.52, 5.19], [2.98, 4.72, 6.48], [0.62, 1.93, 5.99], [3.92, 7.83, 1.18], [6.05, 1.57, 0.58], [0.02, 8.2, 1.93], [1.35, 4.29, 3.74], [9.51, 6.34, 8.05], [6.41, 7.12, 10.13], [9.24, 4.57, 6.06], [3.79, 2.57, 4.14], [0.4, 10.13, 6.52], [2.17, 2.71, 10.41], [4.74, 7.75, 3.98], [9.92, 2.83, 3.78], [3.57, 5.63, 3.37], [8.25, 9.25, 1.79], [1.62, 5.5, 1.44], [9.4, 8.49, 6.18], [8.94, 0.12, 5.16], [2.12, 0.22, 7.93], [10.78, 9.56, 4.05], [1.63, 6.82, 7.14]], "Si": [[6.11, 6.09, 0.58], [1.44, 0.62, 6.47], [4.93, 8.05, 2.39], [2.12, 5.35, 7.68], [6.95, 3.26, 8.49], [3.72, 0.15, 8.42], [0.91, 8.44, 3.29], [8.91, 5.37, 0.62], [9.2, 7.99, 2.06], [7.57, 1.73, 0.18], [10.58, 5.61, 9.06], [2.42, 4.84, 2.62], [8.5, 5.52, 7.1], [6.74, 3.7, 3.96], [1.24, 1.76, 0.48], [7.79, 8.37, 6.49], [9.7, 2.97, 2.19], [9.78, 0.41, 9.4], [10.03, 9.78, 5.44]], "Y": [[6.71, 6.58, 4.29], [3.19, 9.93, 0.79], [10.14, 5.33, 4.06], [9.15, 2.17, 6.08], [7.17, 10.68, 3.72], [7.97, 8.83, 10.04], [4.28, 2.82, 10.66], [3.88, 9.92, 4.42], [5.26, 5.84, 8.57], [1.52, 2.1, 3.78], [2.53, 6.67, 10.77], [3.02, 6.58, 5.24], [0.98, 8.64, 8.36], [5.23, 2.25, 5.91]]}}, "density": {"method": "The volume that VASP's r²SCAN+rVV10 gave after the learned potential's quench.", "known_error": "It was 4% from the measured density (root mean square) in 45 oxide glasses and dense films.", "g_per_cm3": 3.68}, "thermal_conductivity": {"method": "Calculated by the harmonic theory of Allen and Feldman, in r²SCAN+rVV10 without spin, by our plane-wave PAW DFT code. That relaxed the cell's atoms again at its volume, to 0.003 eV/Å, and found its force constants by perturbation theory, at 500 eV and Γ. They were interpolated to 4×4×4 wavevectors, with the long-ranged forces of the Born charges. A mode's diffusivity sums its couplings to the others by the heat flux, and we gave that sum's delta function a Gaussian's standard deviation of 1.3 meV, which is four spacings of the lower half of the modes. The modes have Bose–Einstein statistics, and the structure is frozen at every temperature. Anharmonicity, the long free paths of sound waves, any electrons' heat and a film's interfaces are left out.", "known_error": "It usually reads low, and it failed its check on films. For about 55 bulk oxide glasses at room temperature, it gave a median 0.8 of the measured value, and 0.65 to 1.1 for eight in ten. About a quarter of those were measured as diffusivities, which we multiplied by our own heat capacities. For 19 oxide and nitride films the median was 0.8 too, but that range was 0.5 to 1.6, and it predicted the changes between one laboratory's films no better than assuming none. In–Zn and In–Ga–Zn oxides read 0.45 to 0.75, and no oxide of Hf or Zr could be checked. Other temperatures are nearly unchecked, and the cold values can be much lower still, as Si₃N₄'s was at 100 K.", "at_300_k_w_per_m_k": 0.708, "along_x_y_and_z_at_300_k_w_per_m_k": [0.778, 0.638, 0.709], "by_temperature_w_per_m_k": {"100 K": 0.39, "150 K": 0.52, "200 K": 0.606, "250 K": 0.665, "300 K": 0.708, "400 K": 0.767, "500 K": 0.803, "600 K": 0.826}}, "dielectric_response": {"method": "Perturbation theory in r²SCAN+rVV10 by our DFT code, on a shifted 2×2×2 mesh, with the ions' part from the harmonic modes at Γ. One soft mode can dominate that part in a cell.", "known_error": "These weren't themselves checked against measurements. In 356 oxide cells both constants were a median 2% above those of a method in VASP, whose static constant erred by about 25% against measured oxides. That one was 1.6 to 1.8 times too high for five of nine films with much La or Zr, and only 0.4 to 0.6 of the four highest measured constants, those of Nb₂O₅, SrTa₂O₆, LaLuO₃ and a bismuth borate.", "electronic_dielectric_constant": 2.96, "static_dielectric_constant": 9.47, "mean_born_charges_e": {"B": 2.09, "O": -1.88, "Si": 3.22, "Y": 3.68}}, "run_times": ["r²SCAN+rVV10 relaxation, perturbation theory with a field and Allen–Feldman sums in our DFT code (97 atoms): 443 s on 16 vCPUs (AMD EPYC)."]}